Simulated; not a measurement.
{"material": "ScGa on ZnTe(110)", "family": "metallic compounds on III–V and II–VI semiconductors", "design": {"semiconductor": "ZnTe", "face": "(110)", "contact": "ScGa"}, "name": "ScGa on ZnTe(110)", "semiconductor": "ZnTe", "semiconductor_face": "(110)", "contact": "ScGa", "contact_structure": "relaxed from COD 2310243", "contact_space_group": "Cmcm", "spin": "none, so any magnetic order is left out", "terminating_element": null, "segregated_element": null, "method": "Periodic cells of alternating semiconductor and contact, each with two interfaces and its own orientation of the contact, which takes the strain. The learned potential PET-MAD chose each cell's endings and arrangement. Our DFT code then relaxed all but the semiconductor's middle in r²SCAN (PAW, 480 eV). A barrier joins r²SCAN's Fermi level to the bulk's HSE06 band edges through the electrostatic potential in that middle, with spin–orbit coupling in the valence edge. It and the interface energy are means of the cell's two interfaces. The interface energy is against the bulk semiconductor and the strained contact, whose strain energy is the learned potential's, at the chemical potentials given, which are in the middle of any range that is left free, and against the pure element for any added atoms. That with no reservoir has each cell at the potentials that favour it least, of those that the two crystals allow. A relaxation has settled once its forces are under 0.12 eV/Å and the next step promises under 0.03 eV, or once they are under 0.35 eV/Å and two steps have gained under 0.03 eV.", "check_against_measurements": {"summary": "This method failed its comparison with measurements on such contacts. Against 47 published barriers of cleanly laid contacts on III–V crystals, nearly all pure metals and two on an antimony-covered face, it was 0.30 eV off (root mean square), and 0.19 eV too low on average. The difference between two contacts on one crystal was 0.22 eV off, which is worse than the 0.17 eV of predicting none, though the difference between two semiconductors under one metal did beat that. These compounds, the ordered alloys and interface energies are unchecked. So these values are this method's, and aren't known to be a real contact's.", "properties": {}}, "notes": ["with one cell, the barrier is that of the arrangement found, and another search could give a different one", "every interface is clean and at 0 K; the search lets the outer 3 to 4 Å of each crystal mix, which for a reactive metal can take up most or all of the contact, as that may be only 11 Å thick", "the search is short and can miss the lowest arrangement, and the barriers have no image lowering or band bending", "the k-mesh is shifted to leave out the zone's centre, so states at a band's very edge aren't sampled; a negative barrier means that the Fermi level lies in the band, and its size is rough", "VASP supplied the band edges' small steps from the k-mesh to the true extrema, and the spin–orbit shift", "the comparison with measurements above has no II–VI crystal; in a separate one, electron barriers on ZnS, ZnTe and CdTe were nearly 0.4 eV too low"], "caution": "Some of these results are doubtful; see the notes after them.", "electron_barrier_eV": 0.85, "hole_barrier_eV": 1.11, "hse06_band_gap_eV": 1.96, "interface_energy_J_per_m2": 0.08, "interface_energy_with_no_reservoir_J_per_m2": 0.8, "values_are": "means over the cells", "cells_without_a_result": 0, "barrier_standard_error_eV": 0.14, "barrier_standard_error_is": "from the 0.14 eV by which such a contact's cells usually scatter", "chemical_potentials_against_the_elements_eV": {"Zn": -0.57, "Te": -0.57, "Sc": -0.7, "Ga": -0.7}, "cells": [{"contact_face": "(110)", "contact_strains_percent": [-3.2, -3.3], "area_angstrom2": 79.3, "formula": "Ga24Sc31Te40Zn36", "electron_barrier_eV": 0.85, "hole_barrier_eV": 1.11, "interface_energy_J_per_m2": 0.08, "k_mesh": [4, 4, 1], "largest_force_eV_per_angstrom": 0.062, "relaxation_settled": true, "thickest_mixed_layer_angstrom": 0.6, "contact_atoms": 55, "contact_atoms_over_3.6_angstrom_from_the_semiconductors": 36, "structure_from_the_learned_potential": {"lattice_angstrom": [[4.324, 6.115, 0.0], [-8.647, 6.115, 0.0], [-0.333, -3.893, 41.788]], "species": ["Ga", "Ga", "Ga", "Ga", "Ga", "Ga", "Ga", "Ga", "Sc", "Sc", "Sc", "Sc", "Zn", "Sc", "Sc", "Sc", "Zn", "Te", "Te", "Te", "Te", "Te", "Zn", "Te", "Zn", "Zn", "Zn", "Zn", "Te", "Te", "Zn", "Te", "Te", "Te", "Te", "Zn", "Zn", "Zn", "Te", "Te", "Te", "Zn", "Zn", "Zn", "Te", "Te", "Te", "Zn", "Zn", "Zn", "Te", "Te", "Te", "Zn", "Zn", "Zn", "Te", "Te", "Te", "Zn", "Zn", "Zn", "Te", "Te", "Te", "Zn", "Zn", "Zn", "Te", "Zn", "Zn", "Zn", "Te", "Te", "Zn", "Te", "Zn", "Te", "Te", "Zn", "Zn", "Zn", "Te", "Te", "Zn", "Te", "Te", "Zn", "Te", "Te", "Te", "Sc", "Sc", "Sc", "Sc", "Sc", "Sc", "Sc", "Sc", "Ga", "Ga", "Ga", "Ga", "Ga", "Ga", "Ga", "Ga", "Sc", "Sc", "Sc", "Sc", "Sc", "Sc", "Sc", "Sc", "Ga", "Ga", "Ga", "Ga", "Ga", "Ga", "Ga", "Ga", "Sc", "Sc", "Sc", "Sc", "Sc", "Sc", "Sc", "Sc"], "cartesian_positions_angstrom": [[-2.822, 7.239, -15.858], [1.486, 4.197, -15.802], [-0.613, 1.248, -15.75], [-5.034, 4.41, -15.6], [-0.492, 8.045, -15.302], [-4.882, 11.068, -15.111], [-6.928, 7.929, -15.056], [-2.696, 4.846, -15.04], [-2.86, 9.487, -14.359], [1.512, 6.479, -14.269], [-0.552, 3.507, -14.049], [-4.645, 6.679, -13.799], [-1.338, 6.39, -13.598], [-6.018, 9.649, -13.019], [-8.304, 6.48, -12.991], [-4.227, 3.298, -12.956], [0.412, 5.337, -12.041], [-2.52, 8.117, -11.946], [-1.905, 1.864, -11.937], [-6.22, 7.341, -11.365], [-4.386, 10.892, -9.971], [-4.259, 4.57, -9.986], [-2.219, 9.392, -9.58], [0.042, 4.556, -9.576], [-2.165, 3.102, -9.518], [-6.368, 9.248, -9.465], [-4.294, 6.042, -7.639], [-4.332, 12.19, -7.608], [-2.198, 7.672, -7.6], [2.17, 7.602, -7.512], [-0.03, 6.18, -7.493], [-6.459, 7.565, -7.486], [-4.324, 4.586, -5.405], [-4.324, 10.701, -5.405], [0.0, 4.586, -5.405], [-2.162, 9.172, -5.405], [-6.486, 9.172, -5.405], [-2.162, 3.057, -5.405], [-2.162, 7.643, -3.243], [-6.486, 7.643, -3.243], [-2.162, 1.529, -3.243], [-4.324, 6.115, -3.243], [-8.647, 6.115, -3.243], [0.0, 6.115, -3.243], [-4.324, 4.586, -1.081], [-4.324, 10.701, -1.081], [0.0, 4.586, -1.081], [-2.162, 9.172, -1.081], [-6.486, 9.172, -1.081], [-2.162, 3.057, -1.081], [-2.162, 7.643, 1.081], [-6.486, 7.643, 1.081], [-2.162, 1.529, 1.081], [-4.324, 6.115, 1.081], [-8.647, 6.115, 1.081], [0.0, 6.115, 1.081], [-4.324, 4.586, 3.243], [-4.324, 10.701, 3.243], [0.0, 4.586, 3.243], [-2.162, 9.172, 3.243], [-6.486, 9.172, 3.243], [-2.162, 3.057, 3.243], [-2.162, 7.643, 5.405], [-6.486, 7.643, 5.405], [-2.162, 1.529, 5.405], [-4.324, 6.115, 5.405], [-8.647, 6.115, 5.405], [0.0, 6.115, 5.405], [-4.321, 10.691, 7.527], [-6.476, 9.178, 7.528], [-2.152, 9.158, 7.561], [-2.16, 3.061, 7.578], [0.014, 4.596, 7.591], [-4.322, 4.586, 7.6], [4.275, 6.127, 9.648], [-6.47, 7.558, 9.633], [0.052, 6.163, 9.73], [-2.159, 7.591, 9.726], [-2.156, 1.608, 9.815], [-4.308, 6.021, 9.844], [2.26, 3.335, 11.345], [-2.126, 9.503, 11.463], [-4.314, 10.829, 11.824], [0.076, 4.61, 11.917], [-2.237, 3.253, 11.916], [-4.374, 4.744, 12.168], [-1.879, 7.212, 14.34], [0.285, 5.566, 14.424], [-2.024, 2.419, 14.573], [-6.12, 7.826, 15.022], [-3.892, 10.844, 15.231], [-3.915, 6.309, 16.116], [0.381, 3.202, 16.169], [2.551, 6.202, 16.228], [-1.77, 9.31, 16.222], [-0.701, 6.273, 17.086], [-2.829, 3.212, 17.268], [-7.186, 6.337, 17.328], [-5.086, 9.32, 17.323], [-5.078, 4.822, 18.187], [-0.772, 1.73, 18.276], [-2.989, 7.88, 18.258], [1.355, 4.801, 18.284], [-0.634, 8.492, 18.79], [-2.753, 5.484, 18.799], [3.671, 5.464, 18.986], [1.504, 2.423, 18.996], [-0.727, 3.993, 20.015], [-5.02, 7.027, 20.032], [1.433, 7.053, 20.012], [-2.844, 10.097, 20.03], [0.249, 1.005, 21.065], [-4.056, 4.065, 20.966], [2.408, 4.082, 21.066], [-1.903, 7.131, 20.994], [-6.286, 5.642, 22.142], [-1.994, 2.61, 22.149], [-4.142, 8.7, 22.145], [0.168, 5.648, 22.155], [-3.969, 6.292, 22.759], [0.341, 3.24, 22.78], [-1.8, 9.346, 22.752], [2.498, 6.315, 22.777], [-1.893, 4.868, 23.92], [-6.214, 7.877, 23.916], [0.246, 7.843, 23.89], [-4.034, 10.922, 23.871], [-0.952, 1.827, 24.884], [-5.264, 4.879, 24.919], [1.294, 4.925, 24.893], [-3.098, 7.987, 24.885]]}, "structure_relaxed_in_r2scan": {"lattice_angstrom": [[4.324, 6.115, 0.0], [-8.647, 6.115, 0.0], [-0.309, -3.897, 41.774]], "species": ["Ga", "Ga", "Ga", "Ga", "Ga", "Ga", "Ga", "Ga", "Sc", "Sc", "Sc", "Sc", "Zn", "Sc", "Sc", "Sc", "Zn", "Te", "Te", "Te", "Te", "Te", "Zn", "Te", "Zn", "Zn", "Zn", "Zn", "Te", "Te", "Zn", "Te", "Te", "Te", "Te", "Zn", "Zn", "Zn", "Te", "Te", "Te", "Zn", "Zn", "Zn", "Te", "Te", "Te", "Zn", "Zn", "Zn", "Te", "Te", "Te", "Zn", "Zn", "Zn", "Te", "Te", "Te", "Zn", "Zn", "Zn", "Te", "Te", "Te", "Zn", "Zn", "Zn", "Te", "Zn", "Zn", "Zn", "Te", "Te", "Zn", "Te", "Zn", "Te", "Te", "Zn", "Zn", "Zn", "Te", "Te", "Zn", "Te", "Te", "Zn", "Te", "Te", "Te", "Sc", "Sc", "Sc", "Sc", "Sc", "Sc", "Sc", "Sc", "Ga", "Ga", "Ga", "Ga", "Ga", "Ga", "Ga", "Ga", "Sc", "Sc", "Sc", "Sc", "Sc", "Sc", "Sc", "Sc", "Ga", "Ga", "Ga", "Ga", "Ga", "Ga", "Ga", "Ga", "Sc", "Sc", "Sc", "Sc", "Sc", "Sc", "Sc", "Sc"], "cartesian_positions_angstrom": [[-2.82, 7.254, -15.89], [1.475, 4.21, -15.824], [-0.664, 1.234, -15.774], [-5.034, 4.407, -15.636], [-0.483, 8.054, -15.326], [-4.879, 11.065, -15.112], [-6.987, 7.934, -15.088], [-2.71, 4.844, -15.066], [-2.849, 9.506, -14.385], [1.493, 6.461, -14.295], [-0.578, 3.501, -14.111], [-4.686, 6.696, -13.911], [-1.352, 6.386, -13.621], [-6.073, 9.605, -13.097], [-8.313, 6.551, -13.03], [-4.194, 3.295, -12.991], [0.421, 5.304, -12.068], [-2.487, 8.157, -11.957], [-1.924, 1.844, -11.928], [-6.161, 7.298, -11.391], [-4.375, 10.878, -9.918], [-4.252, 4.552, -9.905], [-2.219, 9.384, -9.576], [0.047, 4.552, -9.582], [-2.155, 3.096, -9.508], [-6.367, 9.227, -9.501], [-4.295, 6.044, -7.648], [-4.323, 12.183, -7.619], [-2.193, 7.662, -7.58], [2.178, 7.593, -7.491], [-0.025, 6.17, -7.514], [-6.457, 7.572, -7.482], [-4.324, 4.586, -5.405], [-4.324, 10.701, -5.405], [0.0, 4.586, -5.405], [-2.162, 9.172, -5.405], [-6.486, 9.172, -5.405], [-2.162, 3.057, -5.405], [-2.162, 7.643, -3.243], [-6.486, 7.643, -3.243], [-2.162, 1.529, -3.243], [-4.324, 6.115, -3.243], [-8.647, 6.115, -3.243], [0.0, 6.115, -3.243], [-4.324, 4.586, -1.081], [-4.324, 10.701, -1.081], [0.0, 4.586, -1.081], [-2.162, 9.172, -1.081], [-6.486, 9.172, -1.081], [-2.162, 3.057, -1.081], [-2.162, 7.643, 1.081], [-6.486, 7.643, 1.081], [-2.162, 1.529, 1.081], [-4.324, 6.115, 1.081], [-8.647, 6.115, 1.081], [0.0, 6.115, 1.081], [-4.324, 4.586, 3.243], [-4.324, 10.701, 3.243], [0.0, 4.586, 3.243], [-2.162, 9.172, 3.243], [-6.486, 9.172, 3.243], [-2.162, 3.057, 3.243], [-2.162, 7.643, 5.405], [-6.486, 7.643, 5.405], [-2.162, 1.529, 5.405], [-4.324, 6.115, 5.405], [-8.647, 6.115, 5.405], [0.0, 6.115, 5.405], [-4.325, 10.69, 7.517], [-6.484, 9.18, 7.534], [-2.154, 9.159, 7.566], [-2.163, 3.062, 7.588], [0.009, 4.603, 7.587], [-4.323, 4.585, 7.585], [4.258, 6.118, 9.647], [-6.483, 7.556, 9.617], [0.049, 6.156, 9.751], [-2.166, 7.588, 9.708], [-2.164, 1.612, 9.813], [-4.319, 6.019, 9.835], [2.243, 3.332, 11.334], [-2.148, 9.502, 11.449], [-4.332, 10.829, 11.815], [0.063, 4.6, 11.909], [-2.251, 3.251, 11.944], [-4.39, 4.742, 12.125], [-1.856, 7.204, 14.36], [0.272, 5.554, 14.436], [-2.096, 2.455, 14.622], [-6.118, 7.837, 15.052], [-3.879, 10.852, 15.239], [-3.911, 6.34, 16.181], [0.397, 3.195, 16.24], [2.582, 6.192, 16.269], [-1.778, 9.312, 16.264], [-0.684, 6.275, 17.119], [-2.825, 3.233, 17.317], [-7.18, 6.326, 17.38], [-5.066, 9.324, 17.374], [-5.086, 4.832, 18.216], [-0.782, 1.738, 18.304], [-2.973, 7.889, 18.285], [1.352, 4.816, 18.304], [-0.623, 8.495, 18.819], [-2.762, 5.498, 18.836], [3.669, 5.468, 18.986], [1.503, 2.43, 18.995], [-0.728, 4.0, 20.005], [-5.023, 7.052, 20.031], [1.437, 7.058, 20.02], [-2.859, 10.103, 20.033], [0.26, 1.002, 21.066], [-4.04, 4.064, 20.964], [2.414, 4.082, 21.062], [-1.892, 7.13, 21.011], [-6.283, 5.644, 22.139], [-1.983, 2.613, 22.156], [-4.137, 8.706, 22.15], [0.179, 5.646, 22.15], [-3.966, 6.288, 22.752], [0.34, 3.243, 22.751], [-1.795, 9.352, 22.748], [2.503, 6.318, 22.751], [-1.888, 4.871, 23.876], [-6.211, 7.882, 23.871], [0.252, 7.856, 23.851], [-4.037, 10.922, 23.851], [-0.929, 1.825, 24.854], [-5.251, 4.883, 24.918], [1.311, 4.918, 24.857], [-3.089, 7.975, 24.874]]}}], "notes_on_the_results": {"notes": ["in cell 1 the two interfaces together are rich in the semiconductor's anions, as the search could choose among a face's endings and add atoms; a real contact with fewer to draw on could have another barrier", "the search could add or remove atoms at the chemical potentials given, as if from a reservoir, and the interface energy includes what that gained; had the two crystals been their only source, with pure elements left over, the same cells would give 0.80 J/m², or less if those elements reacted in turn", "the calculated gap is 0.2 to 0.4 eV narrower than the measured one"]}, "run_times": ["structure search with the learned potential PET-MAD (131 atoms): 588 s on 16 vCPUs (AMD EPYC).", "r²SCAN relaxation in our DFT code (131 atoms): 165 s on 16 vCPUs (AMD EPYC).", "r²SCAN single point in our DFT code (131 atoms): 393 s on 60 vCPUs (AMD EPYC)."]}